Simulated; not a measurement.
{"formula": "Sr3Zn", "space_group": "Cmcm", "property": "magnetic moments under pressure", "method": {"name": "r²SCAN, from cells of slightly less and more volume with the shape and atoms relaxed, at 0 K", "program": "dft", "known_error": "In our tests of r²SCAN on three strongly magnetic metals, the net moment's fall with pressure was within 12% of the measured one in two of them, but three times too small in YFe₂, and in 29 crystals whose d ln m/d ln V was 1 or more, another meta-GGA found no magnetic order in half, and typically differed by a factor of two in the rest."}, "notes": ["The remaining notes are on the crystal's structure and ground state.", "r²SCAN can give a metal moments that are too large, or that the real one lacks, and can choose the wrong order."], "caution": "Some of these results are doubtful; see the notes after them.", "values": {"log_moment_slope_with_log_volume": -0.25, "hydrostatic_bulk_modulus_GPa": null}, "structure": {"cell": {"a": 4.391, "b": 14.434, "c": 11.011}, "sites": [["Sr", "4c", 0, 0.0789, 0.25], ["Sr", "8f", 0, 0.3559, 0.0673], ["Zn", "4c", 0, 0.7478, 0.25]], "relaxed_in": "r²SCAN", "starting_structure": "a calculated one from the Alexandria database"}, "ground_state": {"method": "r²SCAN", "program": "dft", "energy_above_hull_meV_per_atom": 13, "magnetic_order": "ferromagnetic", "kind_of_order_is_decided_in_this_method": false}, "notes_on_the_results": {"notes": ["With 2% less and more volume (steps of 0.02 in ln V), and the shape and atoms relaxed, in the same magnetic order, the pressure changes by +0.32 and −0.30 GPa, which is a bulk modulus of 15.4 GPa. Each 1% of volume changes a by 0.29%, b by 0.31% and c by 0.40%. Since layers, chains and molecules are too easily squeezed without dispersion forces, that modulus can't be trusted, and nor can a slope per GPa, so neither counts as a result.", "The integral of the spin density's size, which is 0.36 μB per atom, changes by +0.61% when squeezed and by −0.39% when stretched, so d ln m/d ln V is −0.25. The net moment changes by +0.018 and −0.016 μB per formula unit.", "Its elastic constants didn't settle whether the structure is mechanically stable, and these results are for it with its symmetry kept.", "The remaining notes are on the crystal's structure and ground state.", "The magnetic order is undecided, since a rougher run with opposed spins, which are slight within the atomic spheres, ended near or below parallel spins and wasn't followed up."]}, "run_times": {"this_property": ["r²SCAN relaxation in a fixed cell, 6 runs (8 atoms, 288 k-points, spin-polarised): from 34 s (2 steps) to 1.7 min (3 steps) on 16 vCPUs, summing to 7.0 min."]}}